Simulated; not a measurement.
{"formula": "Gd4BC2Br3", "space_group": "P2_1/m", "property": "relaxed structure and formation energy", "method": {"name": "r²SCAN", "program": "dft", "known_error": "On compounds other than oxides and halides in our tests, it missed measured formation enthalpies by 0.06 eV per atom and volumes by 1.6% on average. Its competing phases and elements may have used any of our builds. Put on one zero, their energies agreed within 0.13 meV per atom in nine of ten, but about one magnetic run in fifty ended in another state."}, "notes": ["A learned potential took the relaxation's first steps, and DFT finished it. No distortion of lower symmetry was looked for, except any that an order of spins or orbitals brings, so the crystal may be unstable against one.", "The hull is built from a list of measured and predicted phases of these elements, in the same method. Most of those were relaxed by a learned potential and then loosely by DFT, which in a few left the potential's cell as it was.", "The states at the Fermi level are averaged over about 0.1 eV.", "A label such as Gd1 counts that element's sites, in the structure's order.", "Our list of phases has no other structure of this formula, so none was compared.", "r²SCAN can choose the wrong magnetic order in a metal."], "caution": "Some of these results are doubtful; see the notes after them.", "values": {"formation_energy_eV_per_atom": -1.25, "energy_above_hull_meV_per_atom": 0, "cohesive_energy_eV_per_atom": 5.4, "band_gap_eV": 0.0, "states_at_fermi_level_per_eV_per_atom": 0.18, "unenhanced_sommerfeld_coefficient_mJ_per_K2_per_mol_of_atoms": 0.42, "density_g_per_cm3": 7.01, "volume_Å3_per_atom": 21.42, "magnetic_order": "ferromagnetic", "kind_of_order_is_decided_in_this_method": false, "net_moment_μB_per_formula_unit": 28.59, "dimensions_of_bonding": 3, "is_polar": false, "nearest_neighbours_Å": {"B–C": 1.57, "Gd–C": 2.41, "Gd–Br": 2.92}, "neighbours": {"Gd1": "3 C (2 at 2.51 and 1 at 2.55 Å), 3 B (1 at 2.66 and 2 at 2.78 Å), 2 Br at 2.92 Å and 7 Gd (1 at 3.33, 2 at 3.43 and 4 at 3.69 Å)", "Gd2": "3 C (1 at 2.41 and 2 at 2.52 Å), 3 Br (1 at 2.95 and 2 at 3.12 Å) and 7 Gd at 3.43 to 3.77 Å [GdC₃Br₃ octahedron, angles 72 to 97°]", "Gd3": "2 C at 2.51 Å, 3 B (2 at 2.75 and 1 at 2.83 Å), 4 Br (1 at 3.09, 1 at 3.16 and 2 at 3.23 Å) and 3 Gd (1 at 3.33 and 2 at 3.69 Å)", "Gd4": "3 C (1 at 2.50 and 2 at 2.55 Å), 3 Br (2 at 2.92 and 1 at 3.17 Å) and 9 Gd at 3.42 to 3.77 Å [GdC₃Br₃ octahedron, angles 78 to 95°]", "B": "1 C at 1.57 Å, 2 B at 2.09 Å and 6 Gd at 2.66 to 2.83 Å", "C1": "1 B at 1.57 Å and 5 Gd (1 at 2.41 and 4 at 2.51 Å)", "C2": "6 Gd (1 at 2.50, 2 at 2.52 and 3 at 2.55 Å)", "Br1": "3 Gd (2 at 2.92 and 1 at 2.95 Å)", "Br2": "5 Gd (2 at 3.12, 1 at 3.16 and 2 at 3.23 Å)", "Br3": "4 Gd (2 at 2.92, 1 at 3.09 and 1 at 3.17 Å)"}, "lowest_mixture_of_other_formulas": [{"formula": "Gd4C2Br3", "space_group": "Pnma", "share_of_atoms": 0.739, "formation_energy_eV_per_atom": -1.317}, {"formula": "Gd4C2Br5", "space_group": "C2/m", "share_of_atoms": 0.118, "formation_energy_eV_per_atom": -1.577, "structure_is_by_analogy": true}, {"formula": "GdB4", "space_group": "P4/mbm", "share_of_atoms": 0.107, "formation_energy_eV_per_atom": -0.646, "structure_is_from": "the Materials Project"}, {"formula": "GdB2C2", "space_group": "P4/mbm", "share_of_atoms": 0.036, "formation_energy_eV_per_atom": -0.514, "structure_is_from": "the Materials Project"}], "energy_above_that_mixture_meV_per_atom": -2}, "measured": ["Measured at an unlisted temperature: a = 9.547 Å, b = 3.693 Å, c = 12.445 Å and β = 106.68° (Mattausch and Simon, Angewandte Chemie (Edition international) 34, 1633, 1995; COD 1535073). The relaxed volume is 1.9% larger. In the measured cell, the relaxed fractional coordinates put every atom within 0.03 Å of its measured place.", "Measured: volume 21.02 Å³/atom (diffraction)."], "structure": {"cell": {"a": 9.671, "b": 3.69, "c": 12.524, "beta": 106.62}, "sites": [["Gd", "2e", 0.0424, 0.25, 0.1937], ["Gd", "2e", 0.2156, 0.25, 0.733], ["Gd", "2e", 0.7438, 0.25, 0.9802], ["Gd", "2e", 0.8751, 0.25, 0.5404], ["B", "2e", 0.036, 0.25, 0.9796], ["C", "2e", 0.128, 0.25, 0.8947], ["C", "2e", 0.9502, 0.25, 0.3653], ["Br", "2e", 0.3613, 0.25, 0.5561], ["Br", "2e", 0.5342, 0.25, 0.1324], ["Br", "2e", 0.7152, 0.25, 0.7285]], "relaxed_in": "r²SCAN", "before_relaxation": {"source": "a measured one from the Crystallography Open Database", "space_group": "P2_1/m", "cell": {"a": 9.547, "b": 3.693, "c": 12.445, "beta": 106.68}, "sites": [["Gd", "2e", 0.0435, 0.25, 0.1942], ["Gd", "2e", 0.2187, 0.25, 0.7336], ["Gd", "2e", 0.7406, 0.25, 0.9793], ["Gd", "2e", 0.8734, 0.25, 0.5404], ["B", "2e", 0.0353, 0.25, 0.9783], ["C", "2e", 0.1296, 0.25, 0.8951], ["C", "2e", 0.9509, 0.25, 0.367], ["Br", "2e", 0.3642, 0.25, 0.5557], ["Br", "2e", 0.5314, 0.25, 0.1322], ["Br", "2e", 0.7136, 0.25, 0.7283]]}}, "notes_on_the_results": {"notes": ["Through its 2 to 3 C and 2 to 4 Br, each Gd shares edges with 7 to 10 Gd, and corners with 4 to 7 Gd (Gd–Br/C–Gd 80 to 178°). That count leaves out B.", "The formation energy is relative to ferromagnetic hcp Gd, α-rhombohedral B, graphite and solid Br₂.", "The relaxed crystal is itself among the listed phases, and the Materials Project or the COD lists a sample in its space group.", "The magnetic order is undecided, since the lowest states are too close to rank with confidence.", "Its electrons could fill whole bands, but these overlap the next by at least 1.11 eV."]}, "run_times": {"relaxation_and_ground_state": ["r²SCAN single point (20 atoms, 24 k-points, spin-polarised): 36 s on 4 vCPUs (AMD EPYC).", "r²SCAN single point, 64 runs (spin-polarised): from 19 s (20 atoms, 108 k-points, light settings) to 1.8 min (20 atoms, 216 k-points) on 16 vCPUs, summing to 51 min.", "r²SCAN relaxation, 4 runs (spin-polarised): from 44 s (20 atoms, 84 k-points, 6 steps) to 73 s (40 atoms, 42 k-points, 6 steps) on 16 vCPUs (AMD EPYC), summing to 4.0 min.", "r²SCAN single point with band energies (20 atoms, 216 k-points, bands at 161 k-points, spin-polarised): 2.0 min on 16 vCPUs (AMD EPYC).", "Together these used 15 vCPU-hours."]}}